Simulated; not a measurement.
{"fragment": "H2O", "formula": "H2O", "covered_by": "I*, 7 in the cell, or 6.3 a nm²", "face": "Mo(321)", "about": "Part of a network of reactions for the thermal atomic layer deposition of Mo on itself. The slab was cut from the crystal at rev-vdW-DF2's lattice (a = 3.149 Å), and is 8.2 Å thick, with its lowest 45% of atoms held. It has narrow (110) terraces, between close-packed steps. In rev-vdW-DF2's tests of this slab with Cl, CO and an adatom, a finer k-mesh than the energies' moved an energy of adsorption by up to 0.02 eV (0.9%), a wider cell (where the site was the same) by 0.010 eV (0.5%), and more held layers by 0.007 eV (0.4%), where the percentages are of those energies' mean size.", "method": "Plane-wave PAW DFT in our DFT code. rev-vdW-DF2 made the structures and vibrations, from starts that learned potentials proposed, and r²SCAN+rVV10, optB88-vdW and RPBE are single points on those structures. optB88-vdW is close kin to rev-vdW-DF2, so their agreement shows little. RPBE has no dispersion, so it binds large fragments too weakly, to the slab and to each other. A star marks what is adsorbed. Energies are electronic, with no zero-point energy unless they say so. PET-MAD ran with D3 dispersion. The slab is Mo66, with its lowest 30 atoms held, in a cell of 1.11 nm² by 25 Å, with a dipole correction. Its k-mesh is 2×2 shifted for structures and 3×3 for energies, which are extrapolated from a Gaussian smearing of 0.2 eV. Each energy had a search for lower electronic states. rev-vdW-DF2's also tested for a magnet, and the other methods have spin only where it found one. In a bond or a structure the slab's atoms are marked (s) and the layer's (l), and z is from the slab's highest atom under the layer alone. Atoms count as bonded within 1.22 times the sum of their covalent radii plus 0.1 Å, and hollows of different stacking aren't told apart. Wavenumbers are with the slab held still, so by the reduced mass the stretch of a bond to one of its atoms is too low, by up to about half where that atom is much the lighter. The layer is held still too, so the stretch of a heavy atom's bond to one of its light atoms can be several times too low. The layer's copies are spectators, and whatever the equation names is added to them. Every structure has that same count, which stay whole on the slab but are arranged anew, and its energy is taken against the layer alone, as its own search arranged it, which needn't be the lowest way. What is added can squeeze the spectators into the rest of a small cell, which can cost more than on a wide face at this coverage. Only a metal atom that is added, bare or in a complex, may bond to spectators, and not if one of its ligands is their like. Any other bond to one counts as another species, and so as another step. Whether such a layer would form, or last at a process's temperature, isn't tested here.", "the_layer_alone_in_rev-vdW-DF2": {"copies_by_their_bonds": {"I to 3 Mo": 3, "I to 2 Mo": 3, "I to 5 Mo": 1}}, "known_errors": ["Against 9 binding energies of H, O and small molecules on Ru, Rh and Ir, derived from measurements, the mean absolute error was 0.33 eV (29% of the mean size) in rev-vdW-DF2, 0.49 (43%) in r²SCAN+rVV10, 0.33 (29%) in optB88-vdW and 0.29 (25%) in RPBE. In rev-vdW-DF2, all of them were too strong. RPBE's error is mostly that of NH₃ and two alkanes, which it binds too weakly or not at all. In rev-vdW-DF2, 7 differences between them of over 0.2 eV (0.61 on average) were 25% off, and 100% had the right sign. So rev-vdW-DF2 missed our pass mark (0.2 eV and 25%, with differences under 50% off and 85% right in sign). Trends between faces are barely tested. No measured case had a halogen, a precursor or a large ligand, or was on Mo or a compound.", "That check is of clean faces. Among spectators only two values were checked, water's binding among O on Ru and CO's barrier to burning among O on Rh (with 0.44 of a layer, against the measured 0.5), and the mean absolute error was 0.18 eV (20% of the mean size) in rev-vdW-DF2, 0.33 (37%) in r²SCAN+rVV10, 0.18 (21%) in optB88-vdW and 0.27 (30%) in RPBE. These are too few for a pass.", "A lower arrangement may exist. A fragment that is no step's reactant has seldom had such a start.", "Of 161 random states and tops on covered faces, a search twice as long from another seed found one lower by over 0.1 eV for 29 (18%), by 1.12 eV at most, and only a higher one for 25. It found one for 1 of the 2 that had none.", "In 14 random cases with no spin in the narrower cells, VASP's r²SCAN+rVV10 gave the saddles' heights over their two ends within 0.008 eV of this program's on average (1.0% of their mean size), and 0.04 eV at worst."], "search": "The learned potential PET-MAD relaxed 68 starts, and then 32 changes to the lowest. Another learned potential relaxed the lowest again. DFT relaxed 5 of the proposed structures.", "reaction": "H2O(g) → H2O*", "its_energy_eV": {"covered": {"rev-vdW-DF2": -0.61, "r²SCAN+rVV10": -0.76, "optB88-vdW": -0.64, "RPBE": -0.15, "range": "0.61 eV, 113% of their mean size (0.15 eV without RPBE)", "signs": "agree"}, "clean": {"rev-vdW-DF2": -0.85, "r²SCAN+rVV10": -0.98, "optB88-vdW": -0.85, "RPBE": -0.47}}, "rise_from_the_clean_face_eV": {"rev-vdW-DF2": 0.25, "r²SCAN+rVV10": 0.21, "optB88-vdW": 0.21, "RPBE": 0.32, "range": "0.11 eV, 44% of their mean size (0.04 eV without RPBE)", "signs": "agree"}, "in_rev-vdW-DF2": {"bonded": "O to 1 Mo", "bonded_on_the_clean_face": "O to 1 Mo", "bonds_to_the_slab_Å": {"O1–Mo(s)": [2.26]}, "own_bonds_Å": {"O1–H2": 0.99, "O1–H3": 0.98}, "bader_charge_e": -0.01, "bader_charges_e": {"O1": -1.16, "H2": 0.57, "H3": 0.58}, "work_function_eV": {"the_layer_alone": 4.52, "with_it": 4.37}, "wavenumbers_cm-1": "78 132 243 284 472 591 1527 3377 3584", "to_the_nearest_spectators_Å": ["H2–I(l) 2.73", "H3–I(l) 3.20", "H3–I(l) 3.57"], "structure_Å": "O1 0.00 0.00 2.20; H2 0.55 -0.74 2.55; H3 -0.93 -0.21 2.40; Mo(s) 0.38 0.12 -0.02; I(l) 2.68 -2.44 2.54; I(l) -3.52 -1.75 1.32; I(l) -3.05 2.67 2.40"}, "run_times": ["a search for a fragment's layers with the learned potential PET-MAD (78 atoms): 1,413 s on 16 vCPUs (AMD EPYC).", "anneals by molecular dynamics, and relaxations with a learned potential, and not DFT (73 atoms): 92 s on one shared H100.", "relaxations with a learned potential, and not DFT, 2 runs (73 to 76 atoms): 1 to 2 s each on one shared H100.", "rev-vdW-DF2 relaxation of a slab in our DFT code, 9 runs (73 to 76 atoms): 122 to 233 s each on 16 vCPUs (AMD EPYC, Intel Xeon).", "rev-vdW-DF2 single point on a slab in our DFT code, with a search for lower electronic states, 3 runs (73 to 76 atoms): 36 to 885 s each on 16 vCPUs (AMD EPYC, Intel Xeon).", "a search for a fragment's poses with the learned potential PET-MAD (69 atoms): 110 s on 16 vCPUs (AMD EPYC).", "a search for a fragment's poses among spectators with the learned potential PET-MAD (76 atoms): 347 s on 16 vCPUs (Intel Xeon).", "r²SCAN+rVV10 single point on a slab in our DFT code, with a search for lower electronic states, 2 runs (73 to 76 atoms): 234 to 405 s each on 16 vCPUs (AMD EPYC, Intel Xeon).", "optB88-vdW single point on a slab in our DFT code, with a search for lower electronic states, 2 runs (73 to 76 atoms): 61 to 87 s each on 16 vCPUs (AMD EPYC).", "RPBE single point on a slab in our DFT code, with a search for lower electronic states, 2 runs (73 to 76 atoms): 49 to 60 s each on 16 vCPUs (AMD EPYC, Intel Xeon).", "rev-vdW-DF2 force constants of an adsorbate by finite differences in our DFT code (76 atoms): 386 s on 16 vCPUs (Intel Xeon)."]}